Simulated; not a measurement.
{"material": "amorphous Zr₁O₁.₇₁N₀.₁₉ on SiGe₃", "family": "amorphous insulators on silicon, germanium and other cubic channels", "design": {"channel": "SiGe3", "host": "Zr", "guest": null, "share": 0.1, "nitrogen": 0.1}, "what": "one periodic stack of amorphous Zr₁O₁.₇₁N₀.₁₉ and SiGe₃(001), with two interfaces", "formula": "Zr42Ge64N10O85Si24", "method": "A stack is periodic, with two abrupt interfaces on SiGe₃(001), and has no native oxide, interlayer, hydrogen or fixed charge. The insulator has just enough extra anions to take the electrons of the faces' cut bonds. The channel is an unstrained, ordered cell of eight atoms, and not a random alloy. The insulator was melted and quenched between the faces by the learned potential PET-MAD, with every mass set to 25 u, under restraints that keep the channel whole, its back bonds free of anions, the anions apart and the film unpolarised. Then r²SCAN relaxed it for up to about eight steps at one k-point, with the channel's inner planes held, and lined up the two sides by the potentials at their atoms. The insulator's edges are medians over 6 cells of the glass alone, which PET-MAD quenched and r²SCAN relaxed. They are from PBE0 with 1/ε∞ of exact exchange, in one snapshot of PET-MAD's zero-point and 300 K vibrations. The channel's edges are HSE06's at r²SCAN's lattice, with the valence edge raised as spin–orbit coupling raises r²SCAN's. The code is our DFT code, but for the channel's lattice and spin–orbit shift and the glass's ε∞, which are VASP's.", "check_against_measurements": {"summary": "This method failed its check, against internal photoemission from one group on 12 channels and photoemission from seven groups on silicon. Between channels, a change in the insulator's conduction edge over the channel's valence edge was 0.68 eV off (root mean square), where 0.5 was allowed and predicting no change gives 0.70. A change of insulator was 0.69 eV off for electrons, against 0.64, and 0.87 for holes, against 0.92. Without silica, both were about twice as far off as predicting no change. Against internal photoemission, the conduction edges of insulators other than silica lay 0.5 eV too low on silicon, on average, and 0.5 eV too high on germanium. Barriers for holes were 0.7 eV too high on average, and Al₂O₃'s and HfO₂'s on silicon 0.9 to 2.3 eV too high. Nine of the alloy channels weren't compared, SiGe among them. The channel's gap, which the barrier for electrons subtracts, is unchecked, as are the density, the permittivity and the bonds.", "properties": {}}, "caveats": ["The potential feels no long-range field, and it sets where the ions near the interface end up, and so the interface's dipole. Melting eight pairs again in r²SCAN moved their mean barriers by up to 0.7 eV, and the standard errors leave that out.", "A stack has a gap if r²SCAN gives it over 0.3 eV at its one k-point. The others are averaged in, and the mean is unsound if they are the majority.", "By our own rule, a cell is partly crystallised if its cations' strongest Bragg peak is over half a perfect crystal's. Glassy ones have 0.15 to 0.4 of it, and some lie between.", "The hybrid's gaps of these glasses can miss those of real films by about 2 eV either way. Silica's is 9.9 eV against a measured 8.9 (Afanas'ev and Stesmans, 2000)."], "this_stack": {"electron_barrier_ev": 1.216, "hole_barrier_ev": 2.703, "r2scan_gap_at_one_k_point_ev": 1.262}, "mean_of_all_stacks": {"electron_barrier_ev": 1.486, "hole_barrier_ev": 2.434, "percent_with_a_gap": 100.0}, "partly_crystallised": false, "strongest_bragg_peak_of_the_cations": 0.35, "mean_atom_of_the_channel_faces": {"bonds_to_insulator_anions": 2.0, "bonds_to_insulator_cations": 0.0, "bonds_along_the_face": 0.0, "share_with_under_four_bonds": 0.0}, "largest_force_left_ev_angstrom": 0.232, "quench_ps": 13.8, "structure_from_learned_potential": {"lattice_angstrom": [[11.229, 0.0, 0.0], [0.0, 11.229, 0.0], [0.0, 0.0, 31.786]], "sites_fractional": [["Ge", 0.9913, 0.0004, 0.438], ["Ge", 0.2814, 0.284, 0.4428], ["Ge", 0.9914, 0.4965, 0.4471], ["Ge", 0.2662, 0.7832, 0.4373], ["Ge", 0.4825, 0.9838, 0.4383], ["Ge", 0.7782, 0.2854, 0.4402], ["Ge", 0.4961, 0.4991, 0.4463], ["Ge", 0.7906, 0.7854, 0.4386], ["Ge", 0.3762, 0.1317, 0.397], ["Ge", 0.3753, 0.6275, 0.3993], ["Ge", 0.8737, 0.1347, 0.3958], ["Ge", 0.8854, 0.6298, 0.3973], ["Si", 0.1322, 0.3894, 0.4006], ["Si", 0.1297, 0.8907, 0.3939], ["Si", 0.6319, 0.3915, 0.3986], ["Si", 0.6343, 0.8823, 0.3975], ["Si", 0.2534, 0.0086, 0.3524], ["Si", 0.2524, 0.504, 0.3547], ["Si", 0.7512, 0.0055, 0.3535], ["Si", 0.7541, 0.5074, 0.3543], ["Ge", 0.0094, 0.2582, 0.3552], ["Ge", 0.0086, 0.7557, 0.3532], ["Ge", 0.5087, 0.2583, 0.3551], ["Ge", 0.5062, 0.7523, 0.3554], ["Ge", 0.1264, 0.1236, 0.3091], ["Ge", 0.3736, 0.3764, 0.3091], ["Ge", 0.1264, 0.6236, 0.3091], ["Ge", 0.3736, 0.8764, 0.3091], ["Ge", 0.6264, 0.1236, 0.3091], ["Ge", 0.8736, 0.3764, 0.3091], ["Ge", 0.6264, 0.6236, 0.3091], ["Ge", 0.8736, 0.8764, 0.3091], ["Ge", 0.0014, 0.9986, 0.264], ["Ge", 0.2486, 0.2514, 0.264], ["Ge", 0.0014, 0.4986, 0.264], ["Ge", 0.2486, 0.7514, 0.264], ["Ge", 0.5014, 0.9986, 0.264], ["Ge", 0.7486, 0.2514, 0.264], ["Ge", 0.5014, 0.4986, 0.264], ["Ge", 0.7486, 0.7514, 0.264], ["Ge", 0.3736, 0.1236, 0.2198], ["Ge", 0.3736, 0.6236, 0.2198], ["Ge", 0.8736, 0.1236, 0.2198], ["Ge", 0.8736, 0.6236, 0.2198], ["Si", 0.1264, 0.3764, 0.2198], ["Si", 0.1264, 0.8764, 0.2198], ["Si", 0.6264, 0.3764, 0.2198], ["Si", 0.6264, 0.8764, 0.2198], ["Si", 0.2486, 0.9986, 0.1766], ["Si", 0.2486, 0.4986, 0.1766], ["Si", 0.7486, 0.9986, 0.1766], ["Si", 0.7486, 0.4986, 0.1766], ["Ge", 0.0014, 0.2514, 0.1766], ["Ge", 0.0014, 0.7514, 0.1766], ["Ge", 0.5014, 0.2514, 0.1766], ["Ge", 0.5014, 0.7514, 0.1766], ["Ge", 0.1264, 0.1236, 0.1325], ["Ge", 0.3736, 0.3764, 0.1325], ["Ge", 0.1264, 0.6236, 0.1325], ["Ge", 0.3736, 0.8764, 0.1325], ["Ge", 0.6264, 0.1236, 0.1325], ["Ge", 0.8736, 0.3764, 0.1325], ["Ge", 0.6264, 0.6236, 0.1325], ["Ge", 0.8736, 0.8764, 0.1325], ["Ge", 0.0032, 1.0, 0.0878], ["Ge", 0.2462, 0.2523, 0.0856], ["Ge", 0.0071, 0.4965, 0.0849], ["Ge", 0.2512, 0.742, 0.0877], ["Ge", 0.5045, 0.0007, 0.0876], ["Ge", 0.7506, 0.2449, 0.0861], ["Ge", 0.5063, 0.4957, 0.0865], ["Ge", 0.7507, 0.7446, 0.0866], ["Ge", 0.3742, 0.1225, 0.044], ["Ge", 0.3722, 0.611, 0.0424], ["Ge", 0.8757, 0.1164, 0.0415], ["Ge", 0.8733, 0.6141, 0.041], ["Si", 0.1334, 0.3781, 0.0371], ["Si", 0.1274, 0.8712, 0.0474], ["Si", 0.6283, 0.3683, 0.0419], ["Si", 0.6303, 0.8768, 0.0451], ["Si", 0.2637, 0.9776, 0.0066], ["Si", 0.2823, 0.4727, 0.9918], ["Si", 0.7699, 0.9717, 0.9999], ["Si", 0.7668, 0.4683, 0.9986], ["Ge", 0.9783, 0.267, 0.9961], ["Ge", 0.9785, 0.7746, 0.0033], ["Ge", 0.4792, 0.2649, 0.9972], ["Ge", 0.4691, 0.7801, 0.0074], ["N", 0.5683, 0.8054, 0.7141], ["Zr", 0.2015, 0.2652, 0.8319], ["O", 0.5073, 0.7889, 0.8026], ["O", 0.8042, 0.9119, 0.725], ["O", 0.2225, 0.1051, 0.8005], ["N", 0.7648, 0.3529, 0.7069], ["N", 0.6497, 0.5763, 0.8134], ["Zr", 0.1392, 0.6894, 0.7087], ["O", 0.8316, 0.3056, 0.6273], ["Zr", 0.3888, 0.8663, 0.6909], ["O", 0.6859, 0.0097, 0.8283], ["O", 0.5764, 0.7775, 0.5558], ["O", 0.4123, 0.6955, 0.6453], ["O", 0.519, 0.051, 0.486], ["O", 0.5117, 0.7365, 0.955], ["Zr", 0.6805, 0.7108, 0.6695], ["O", 0.9397, 0.1092, 0.6997], ["O", 0.2407, 0.2496, 0.4958], ["O", 0.8212, 0.4382, 0.8671], ["O", 0.0214, 0.557, 0.6955], ["Zr", 0.6132, 0.1578, 0.8036], ["N", 0.7219, 0.713, 0.8914], ["O", 0.2286, 0.8229, 0.8054], ["Zr", 0.8745, 0.0495, 0.8455], ["O", 0.2093, 0.3484, 0.7746], ["O", 0.1931, 0.0145, 0.5576], ["Zr", 0.8886, 0.8168, 0.9125], ["O", 0.7784, 0.9478, 0.8911], ["O", 0.2642, 0.976, 0.7189], ["O", 0.2815, 0.5243, 0.5275], ["O", 0.0131, 0.9554, 0.8886], ["O", 0.0525, 0.0031, 0.6343], ["O", 0.4946, 0.2726, 0.5469], ["O", 0.9817, 0.9587, 0.8049], ["O", 0.0353, 0.5522, 0.4959], ["Zr", 0.9539, 0.9268, 0.6816], ["O", 0.7791, 0.7915, 0.8137], ["Zr", 0.4444, 0.5164, 0.652], ["Zr", 0.9436, 0.3248, 0.8868], ["O", 0.514, 0.4658, 0.892], ["Zr", 0.6558, 0.1023, 0.9084], ["O", 0.3337, 0.9143, 0.6299], ["O", 0.8907, 0.8936, 0.4594], ["O", 0.3544, 0.4383, 0.6026], ["Zr", 0.6287, 0.8377, 0.8493], ["Zr", 0.169, 0.8874, 0.5993], ["O", 0.5852, 0.3296, 0.7817], ["O", 0.5268, 0.2046, 0.9448], ["Zr", 0.4402, 0.7964, 0.5959], ["O", 0.6848, 0.0361, 0.5618], ["Zr", 0.107, 0.6055, 0.9121], ["O", 0.5353, 0.9603, 0.8947], ["Zr", 0.0482, 0.4644, 0.778], ["O", 0.3071, 0.7302, 0.7191], ["Zr", 0.1255, 0.0908, 0.9164], ["O", 0.8491, 0.7902, 0.6538], ["Zr", 0.7072, 0.4318, 0.6153], ["O", 0.0119, 0.2152, 0.943], ["O", 0.1784, 0.5726, 0.759], ["O", 0.8363, 0.5447, 0.6407], ["Zr", 0.644, 0.9721, 0.6968], ["O", 0.6978, 0.0524, 0.9665], ["O", 0.3604, 0.3459, 0.844], ["O", 0.2567, 0.2082, 0.8964], ["O", 0.3984, 0.3799, 0.4655], ["O", 0.0873, 0.7744, 0.6514], ["O", 0.7449, 0.6595, 0.7289], ["Zr", 0.8427, 0.2096, 0.7394], ["O", 0.0437, 0.1668, 0.8592], ["Zr", 0.5859, 0.3351, 0.7134], ["Zr", 0.1555, 0.6453, 0.5312], ["O", 0.0491, 0.7711, 0.5689], ["O", 0.6673, 0.1419, 0.7342], ["O", 0.7143, 0.4823, 0.5577], ["Zr", 0.3963, 0.8717, 0.9164], ["O", 0.7205, 0.2267, 0.4867], ["O", 0.0334, 0.7354, 0.9512], ["Zr", 0.5636, 0.6544, 0.7607], ["O", 0.8194, 0.181, 0.8015], ["O", 0.0828, 0.547, 0.5978], ["O", 0.8058, 0.7319, 0.577], ["N", 0.3761, 0.3703, 0.969], ["Zr", 0.1791, 0.4165, 0.6219], ["O", 0.4617, 0.7373, 0.8779], ["Zr", 0.6062, 0.1525, 0.5242], ["O", 0.2533, 0.9512, 0.8877], ["Zr", 0.1163, 0.15, 0.5327], ["O", 0.3819, 0.8753, 0.4569], ["O", 0.813, 0.0188, 0.6408], ["O", 0.2282, 0.5641, 0.958], ["Zr", 0.4176, 0.3051, 0.9046], ["O", 0.4647, 0.0809, 0.7883], ["O", 0.561, 0.3636, 0.6481], ["Zr", 0.5921, 0.6152, 0.919], ["O", 0.6084, 0.5888, 0.6301], ["Zr", 0.9421, 0.1608, 0.6283], ["O", 0.4768, 0.0335, 0.7021], ["O", 0.8891, 0.3816, 0.4608], ["O", 0.6916, 0.5335, 0.9618], ["Zr", 0.8602, 0.764, 0.7601], ["N", 0.5067, 0.509, 0.7157], ["O", 0.8604, 0.3704, 0.979], ["O", 0.2841, 0.7613, 0.5687], ["Zr", 0.5302, 0.4459, 0.8262], ["O", 0.7534, 0.7115, 0.4848], ["N", 0.3632, 0.8874, 0.9815], ["Zr", 0.9202, 0.417, 0.6794], ["O", 0.0556, 0.3847, 0.8353], ["O", 0.1909, 0.7444, 0.4827], ["O", 0.019, 0.8097, 0.7304], ["Zr", 0.8137, 0.6018, 0.8438], ["Zr", 0.3412, 0.3633, 0.5395], ["O", 0.5616, 0.2208, 0.8644], ["O", 0.811, 0.1817, 0.8894], ["O", 0.1823, 0.0478, 0.9724], ["Zr", 0.3487, 0.1114, 0.7441], ["Zr", 0.3278, 0.4584, 0.7419], ["O", 0.2689, 0.4879, 0.6788], ["O", 0.0379, 0.4472, 0.9164], ["O", 0.2318, 0.639, 0.8693], ["N", 0.8632, 0.8697, 0.9774], ["O", 0.1939, 0.2967, 0.5727], ["Zr", 0.3444, 0.7003, 0.8259], ["O", 0.9627, 0.6825, 0.8767], ["O", 0.972, 0.1604, 0.5686], ["N", 0.4113, 0.5555, 0.7928], ["O", 0.9743, 0.3458, 0.7407], ["Zr", 0.1463, 0.9569, 0.8282], ["Zr", 0.737, 0.9004, 0.5958], ["O", 0.0544, 0.0802, 0.4795], ["O", 0.9289, 0.6032, 0.7898], ["O", 0.551, 0.5594, 0.493], ["Zr", 0.6719, 0.6415, 0.5319], ["Zr", 0.953, 0.6795, 0.6132], ["O", 0.3941, 0.2824, 0.7243], ["O", 0.0532, 0.3106, 0.6511], ["N", 0.6066, 0.872, 0.6376]]}, "structure_after_r2scan": {"lattice_angstrom": [[11.229, 0.0, 0.0], [0.0, 11.229, 0.0], [0.0, 0.0, 31.786]], "sites_fractional": [["Ge", 0.9878, 0.9873, 0.4374], ["Ge", 0.2796, 0.2732, 0.4401], ["Ge", 0.9892, 0.4902, 0.4451], ["Ge", 0.267, 0.7781, 0.4375], ["Ge", 0.4791, 0.981, 0.436], ["Ge", 0.7783, 0.2785, 0.4395], ["Ge", 0.4906, 0.4892, 0.444], ["Ge", 0.7832, 0.778, 0.4376], ["Ge", 0.3727, 0.1249, 0.3944], ["Ge", 0.3728, 0.6231, 0.3991], ["Ge", 0.8739, 0.1276, 0.396], ["Ge", 0.882, 0.6254, 0.397], ["Si", 0.132, 0.3846, 0.4002], ["Si", 0.1289, 0.8828, 0.3943], ["Si", 0.6323, 0.3858, 0.3986], ["Si", 0.633, 0.8806, 0.3971], ["Si", 0.2483, 0.0031, 0.3513], ["Si", 0.2505, 0.5014, 0.3538], ["Si", 0.7498, 0.0032, 0.3527], ["Si", 0.7519, 0.5044, 0.3535], ["Ge", 0.0075, 0.2549, 0.3548], ["Ge", 0.0061, 0.7522, 0.3527], ["Ge", 0.5071, 0.256, 0.3543], ["Ge", 0.5044, 0.7505, 0.355], ["Ge", 0.1264, 0.1236, 0.3091], ["Ge", 0.3736, 0.3764, 0.3091], ["Ge", 0.1264, 0.6236, 0.3091], ["Ge", 0.3736, 0.8764, 0.3091], ["Ge", 0.6264, 0.1236, 0.3091], ["Ge", 0.8736, 0.3764, 0.3091], ["Ge", 0.6264, 0.6236, 0.3091], ["Ge", 0.8736, 0.8764, 0.3091], ["Ge", 0.0014, 0.9986, 0.264], ["Ge", 0.2486, 0.2514, 0.264], ["Ge", 0.0014, 0.4986, 0.264], ["Ge", 0.2486, 0.7514, 0.264], ["Ge", 0.5014, 0.9986, 0.264], ["Ge", 0.7486, 0.2514, 0.264], ["Ge", 0.5014, 0.4986, 0.264], ["Ge", 0.7486, 0.7514, 0.264], ["Ge", 0.3736, 0.1236, 0.2198], ["Ge", 0.3736, 0.6236, 0.2198], ["Ge", 0.8736, 0.1236, 0.2198], ["Ge", 0.8736, 0.6236, 0.2198], ["Si", 0.1264, 0.3764, 0.2198], ["Si", 0.1264, 0.8764, 0.2198], ["Si", 0.6264, 0.3764, 0.2198], ["Si", 0.6264, 0.8764, 0.2198], ["Si", 0.2486, 0.9986, 0.1766], ["Si", 0.2486, 0.4986, 0.1766], ["Si", 0.7486, 0.9986, 0.1766], ["Si", 0.7486, 0.4986, 0.1766], ["Ge", 0.0014, 0.2514, 0.1766], ["Ge", 0.0014, 0.7514, 0.1766], ["Ge", 0.5014, 0.2514, 0.1766], ["Ge", 0.5014, 0.7514, 0.1766], ["Ge", 0.1264, 0.1236, 0.1325], ["Ge", 0.3736, 0.3764, 0.1325], ["Ge", 0.1264, 0.6236, 0.1325], ["Ge", 0.3736, 0.8764, 0.1325], ["Ge", 0.6264, 0.1236, 0.1325], ["Ge", 0.8736, 0.3764, 0.1325], ["Ge", 0.6264, 0.6236, 0.1325], ["Ge", 0.8736, 0.8764, 0.1325], ["Ge", 0.0003, 0.0018, 0.088], ["Ge", 0.2458, 0.2507, 0.086], ["Ge", 0.0043, 0.4974, 0.0855], ["Ge", 0.2484, 0.743, 0.088], ["Ge", 0.5024, 0.001, 0.0876], ["Ge", 0.7487, 0.2455, 0.0865], ["Ge", 0.5041, 0.4968, 0.0868], ["Ge", 0.7466, 0.7473, 0.0868], ["Ge", 0.3697, 0.1183, 0.043], ["Ge", 0.3671, 0.6099, 0.0427], ["Ge", 0.8693, 0.1151, 0.0408], ["Ge", 0.8676, 0.6144, 0.0419], ["Si", 0.1279, 0.3749, 0.0383], ["Si", 0.1216, 0.8703, 0.0474], ["Si", 0.6235, 0.3667, 0.0421], ["Si", 0.6233, 0.8758, 0.0436], ["Si", 0.255, 0.9747, 0.0055], ["Si", 0.273, 0.4698, 0.9938], ["Si", 0.7612, 0.9724, 0.9987], ["Si", 0.7612, 0.4689, 0.9997], ["Ge", 0.9722, 0.2672, 0.997], ["Ge", 0.9697, 0.7747, 0.0043], ["Ge", 0.4728, 0.2633, 0.9973], ["Ge", 0.4604, 0.7771, 0.0066], ["N", 0.5278, 0.8089, 0.717], ["Zr", 0.1794, 0.2705, 0.8332], ["O", 0.4868, 0.7876, 0.8036], ["O", 0.7723, 0.8936, 0.7174], ["O", 0.2072, 0.1074, 0.8052], ["N", 0.7535, 0.338, 0.7052], ["N", 0.6317, 0.5739, 0.8157], ["Zr", 0.1044, 0.6723, 0.7065], ["O", 0.8131, 0.2686, 0.6256], ["Zr", 0.347, 0.8727, 0.6974], ["O", 0.6604, 0.0157, 0.836], ["O", 0.5656, 0.7625, 0.5599], ["O", 0.4412, 0.6843, 0.6443], ["O", 0.5065, 0.0612, 0.4824], ["O", 0.4952, 0.722, 0.9548], ["Zr", 0.6376, 0.7108, 0.6699], ["O", 0.9031, 0.0869, 0.6926], ["O", 0.243, 0.236, 0.4934], ["O", 0.8044, 0.4418, 0.8714], ["O", 0.9898, 0.5299, 0.7046], ["Zr", 0.5986, 0.1571, 0.8039], ["N", 0.7166, 0.7107, 0.8918], ["O", 0.2136, 0.8143, 0.8053], ["Zr", 0.8601, 0.0495, 0.847], ["O", 0.1941, 0.3407, 0.7737], ["O", 0.1934, 0.996, 0.5586], ["Zr", 0.8804, 0.8134, 0.9128], ["O", 0.7673, 0.9409, 0.8916], ["O", 0.2355, 0.9748, 0.7296], ["O", 0.2749, 0.5122, 0.5237], ["O", 0.0015, 0.9528, 0.8883], ["O", 0.0544, 0.9876, 0.638], ["O", 0.4974, 0.2698, 0.5476], ["O", 0.9695, 0.9632, 0.8058], ["O", 0.0306, 0.5497, 0.4938], ["Zr", 0.9227, 0.9023, 0.6735], ["O", 0.7574, 0.7932, 0.8112], ["Zr", 0.4385, 0.501, 0.6502], ["Zr", 0.9288, 0.3249, 0.8882], ["O", 0.5032, 0.4604, 0.8935], ["Zr", 0.6355, 0.0949, 0.9069], ["O", 0.308, 0.8973, 0.6355], ["O", 0.8869, 0.8813, 0.4597], ["O", 0.3505, 0.435, 0.5989], ["Zr", 0.6165, 0.8345, 0.853], ["Zr", 0.1505, 0.8713, 0.599], ["O", 0.5747, 0.3303, 0.7832], ["O", 0.514, 0.2015, 0.9446], ["Zr", 0.4276, 0.7974, 0.5986], ["O", 0.6646, 0.0159, 0.5567], ["Zr", 0.1021, 0.6091, 0.9133], ["O", 0.5149, 0.9474, 0.898], ["Zr", 0.0245, 0.4515, 0.7713], ["O", 0.2709, 0.7169, 0.7095], ["Zr", 0.1137, 0.0883, 0.9163], ["O", 0.8155, 0.7589, 0.6482], ["Zr", 0.6988, 0.407, 0.6132], ["O", 0.0002, 0.2156, 0.9437], ["O", 0.1593, 0.5625, 0.7572], ["O", 0.8511, 0.5043, 0.631], ["Zr", 0.6034, 0.9672, 0.6992], ["O", 0.6898, 0.0513, 0.9646], ["O", 0.3369, 0.3567, 0.8468], ["O", 0.2404, 0.208, 0.8966], ["O", 0.3979, 0.366, 0.4628], ["O", 0.0495, 0.7514, 0.6488], ["O", 0.7107, 0.6555, 0.7279], ["Zr", 0.8269, 0.1882, 0.7365], ["O", 0.0245, 0.1699, 0.8614], ["Zr", 0.5739, 0.3304, 0.7144], ["Zr", 0.1518, 0.6356, 0.5299], ["O", 0.0386, 0.7583, 0.5662], ["O", 0.644, 0.1364, 0.7344], ["O", 0.698, 0.4687, 0.5568], ["Zr", 0.3706, 0.8495, 0.9154], ["O", 0.7233, 0.2183, 0.4864], ["O", 0.0207, 0.7279, 0.9523], ["Zr", 0.5442, 0.6508, 0.7631], ["O", 0.7998, 0.166, 0.7991], ["O", 0.0811, 0.5353, 0.5941], ["O", 0.7949, 0.7142, 0.5688], ["N", 0.3669, 0.3682, 0.9705], ["Zr", 0.1748, 0.4028, 0.617], ["O", 0.4668, 0.7278, 0.8774], ["Zr", 0.6022, 0.148, 0.522], ["O", 0.2389, 0.952, 0.8873], ["Zr", 0.124, 0.1332, 0.5305], ["O", 0.3858, 0.8681, 0.4562], ["O", 0.8321, 0.9846, 0.6223], ["O", 0.2132, 0.5577, 0.96], ["Zr", 0.4005, 0.3024, 0.9059], ["O", 0.4479, 0.0831, 0.7881], ["O", 0.547, 0.349, 0.6496], ["Zr", 0.5846, 0.6083, 0.919], ["O", 0.618, 0.562, 0.6345], ["Zr", 0.9404, 0.1407, 0.6228], ["O", 0.4401, 0.0396, 0.7021], ["O", 0.8901, 0.3739, 0.4598], ["O", 0.6861, 0.5335, 0.9628], ["Zr", 0.8334, 0.7538, 0.7577], ["N", 0.4895, 0.5052, 0.7157], ["O", 0.8589, 0.3753, 0.9795], ["O", 0.2751, 0.7445, 0.5733], ["Zr", 0.512, 0.4414, 0.8281], ["O", 0.7295, 0.7029, 0.4819], ["N", 0.3501, 0.8793, 0.9803], ["Zr", 0.9111, 0.389, 0.6768], ["O", 0.0259, 0.3793, 0.8303], ["O", 0.1957, 0.7423, 0.4843], ["O", 0.99, 0.7972, 0.7273], ["Zr", 0.8031, 0.5983, 0.844], ["Zr", 0.3426, 0.3553, 0.5355], ["O", 0.5404, 0.222, 0.8637], ["O", 0.792, 0.1806, 0.8886], ["O", 0.1717, 0.0465, 0.9724], ["Zr", 0.3233, 0.1196, 0.7484], ["Zr", 0.3117, 0.4559, 0.7402], ["O", 0.2573, 0.4719, 0.6753], ["O", 0.0427, 0.4442, 0.9099], ["O", 0.2408, 0.6852, 0.8826], ["N", 0.857, 0.8698, 0.9775], ["O", 0.2003, 0.2814, 0.5697], ["Zr", 0.3369, 0.7028, 0.8274], ["O", 0.956, 0.6803, 0.8759], ["O", 0.9782, 0.1525, 0.564], ["N", 0.3927, 0.5547, 0.7933], ["O", 0.9658, 0.3115, 0.7377], ["Zr", 0.1337, 0.9515, 0.8284], ["Zr", 0.7164, 0.8792, 0.5897], ["O", 0.0567, 0.0623, 0.4791], ["O", 0.9042, 0.5944, 0.7874], ["O", 0.5343, 0.5439, 0.4932], ["Zr", 0.6564, 0.6271, 0.5299], ["Zr", 0.9306, 0.6587, 0.6062], ["O", 0.3831, 0.2839, 0.7265], ["O", 0.0463, 0.2946, 0.646], ["N", 0.5941, 0.8786, 0.6386]]}, "definitions": "The barrier for holes is the channel's valence edge less the insulator's, and that for electrons is the insulator's conduction edge less the channel's. By our own rule, the glass's valence edge passes over one filled level for every 20 anions, which in oxides usually puts it 0.2 to 0.7 eV under the highest, and with nitrogen can put it further. Its conduction edge passes over up to as many empty levels that are spread over fewer than ten atoms.", "run_times": ["r²SCAN and HSE06 on the channel's crystal in our DFT code (8 atoms): 227 s on 16 vCPUs (AMD EPYC).", "melt, quench and vibrations of the glass with PET-MAD, 6 runs (99 atoms): 1,173 to 2,043 s each on 4 vCPUs (AMD EPYC, Intel Xeon).", "r²SCAN relaxation of the glass in our DFT code, 6 runs (99 atoms): 108 to 392 s each on 16 vCPUs (AMD EPYC).", "levels of the glass in our DFT code, once with HSE06 and twice with dielectric-dependent PBE0, 6 runs (99 atoms): 217 to 528 s each on 16 vCPUs (AMD EPYC, Intel Xeon).", "melt and quench of the insulator on the channel with PET-MAD, 10 runs (225 atoms): 585 to 3,110 s each on 16 vCPUs (AMD EPYC, Intel Xeon).", "r²SCAN relaxation of the stack in our DFT code, 10 runs (225 atoms): 145 to 624 s each on 16 vCPUs (AMD EPYC, Intel Xeon)."]}